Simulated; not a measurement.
{"title": "XeF₂ breaking its Xe–F bond, on bare Mo(110)", "sort": "an etchant's dissociation", "process": "chemical etching, by neutral molecules or atoms in a vacuum, with no ions, light or solvent", "equation": "the surface + XeF₂(g) → F (on 2 Mo) + XeF (on 2 Mo)", "notation": "A star marks an atom that is bound to the rest of the solid, a dot a dangling bond, and (g) one molecule or atom in the gas.", "surface": "bare Mo(110).", "molecules": ["XeF₂, xenon difluoride"], "series": [{"series": "A molecule breaks one of its bonds on a bare surface (the surface: bare Mo(110))", "what_changes": "the etchant", "here": "XeF₂"}, {"series": "A molecule breaks one of its bonds on a bare surface (the etchant: XeF₂)", "what_changes": "the surface and its site", "here": "bare Mo(110)"}], "method": {"slab": "The slab was cut from the bulk crystal, with 4 atomic layers. The lowest 2 are held at the bulk's places. For this record DFT relaxed all but the 32 held atoms of the slab's 64 (Mo₆₄), in a periodic cell of 10.89 by 10.89 Å at 109° (1.12 nm²) that is 27.5 Å high.", "dft": "Plane-wave PAW DFT, with a cutoff of 570 eV (around which the plane waves fade out), a 3×3 mesh of k-points centred on Γ, Gaussian smearing of 0.2 eV and a dipole correction. Each gas is one molecule in a box, at the same cutoff. Structures were converged on r²SCAN+rVV10's own forces, to 0.03 eV/Å unless a doubt says otherwise, by our optimiser, in which a learned potential only chooses the next point. Each energy is then a single point with a search for lower electronic states, magnetic ones included. The values in rev-vdW-DF2 and RPBE are such single points on r²SCAN+rVV10's structures, and not those methods' own minima or saddles. RPBE has no dispersion term, so can put a state that dispersion binds, as it does a large adsorbed molecule, far too high.", "search": "Paths were searched with the potential PET-MAD (PET-MAD-S 1.6, learned from r²SCAN without spin), with D3(BJ) added. From 1 choice of reacting atoms it relaxed 80 poses with the bonds half made, tried to climb from 16 of them to saddles, and drove the bonds from 10 other starts, and found 10 paths, repeats included. One of the lowest paths was then tried in DFT. A lower path, or another reaction altogether, may exist. Any barrier between the gas and the path's start wasn't searched for in DFT. Beside those counts, a second search from 40 new starts, with another learned potential, offered DFT no further path. The lowest product was sought from poses of the whole gas, and then by 400 relaxations in another learned potential, with the fragments set down at random sites or as in like cases' products. DFT relaxed 4 of the forms that those searches gave. The times that are listed leave out those searches' runs on the potentials.", "zero_point_terms": "They are harmonic, from the vibrations of 4 atoms at and around the reacting bonds, with all the others held.", "warnings": "The optimiser's points go through the program's interface for dynamics, which can warn of a trajectory's energy whenever the search jumps to an unrelated structure. A real change of electronic state at a given structure shows against its single point, and is then listed as a doubt."}, "known_errors": ["This sort of step hasn't been checked against measurements. Where 17 saddles from the same search were set against experiments, mostly for small molecules on silicon and metals, r²SCAN+rVV10's energy from the gas was off by 0.38 eV on average (70% of their mean size), and too low in 16. In a related check of 14 measured bonds of H, O, Cl and I atoms to metals, r²SCAN+rVV10 overbound by a mean 12% (28% in the four with a halogen), where RPBE erred by 5%.", "In a random 44 steps with a whole barrier, a harder search from another seed moved that by a mean 0.04 eV (3%), and lowered no highest saddle by over 0.05 eV, but in two it found only a barrier 0.3 or 0.5 eV (5 or 48%) higher. Of eight with a partial or stray path, it lowered one by 1.05 eV (75% of those barriers' mean). Of 11 with no barrier, it gave a saddle in one. ", "Energies are electronic ones, extrapolated to no smearing, with no zero-point, thermal or entropy terms and no spin–orbit coupling. They hold for this slab and coverage, and the slab's size wasn't varied for this case."], "reacting_bonds": {"mechanism_searched": "One Xe–F bond parts. The halves were drawn towards open atoms of the surface, but are free to end anywhere, or to part further.", "site_and_mechanism": "with only F drawn to Mo", "bonds_to_break": ["F66–Xe65"], "pairs_that_the_search_drew_together": ["Mo49–F66"]}, "outcome": "No barrier was found along this path. DFT followed it downhill to the reacted state. It starts 0.26 eV below the reactants apart, with the gas's nearest atom 3.4 Å from one of the surface's. The lowest product found with no other bond of the gas parted is F (on 3 Mo) + XeF (on 3 Mo). At another site the product's fragments didn't hold, but parted further as DFT relaxed them, for a reaction energy of -7.54 eV in r²SCAN+rVV10.", "values": [{"quantity": "barrier from the path's start to its end", "definition": "No saddle was found, in r²SCAN+rVV10. The other methods didn't test that.", "eV": {"r²SCAN+rVV10": 0.0}}, {"quantity": "reaction energy", "definition": "The energy of the path's end less that of the reactants apart. It's negative where the step releases energy. The product is the minimum in which this path ends, and may not be the lowest.", "eV": {"r²SCAN+rVV10": -3.83, "rev-vdW-DF2": -3.49, "RPBE": -2.77}, "agreement": "The slab's 2 methods with dispersion agree on the sign, and span 0.34 eV, or 9% of r²SCAN+rVV10's value. RPBE, without dispersion, has the same sign as r²SCAN+rVV10.", "zero_point_term_to_add_eV": {"r²SCAN+rVV10": -0.01}}, {"quantity": "reaction energy to the lowest product found", "definition": "The energy of the same bond's splitting, to the lowest product of a separate search over sites and conformers, which a learned potential proposed and DFT relaxed. No path to that product was calculated. This case's series take this value. In it Xe65 is bonded to F67, Mo54, Mo55 and Mo50; F66 is bonded to Mo49, Mo52 and Mo53.", "eV": {"r²SCAN+rVV10": -3.9, "rev-vdW-DF2": -3.51, "RPBE": -2.73}, "agreement": "The slab's 2 methods with dispersion agree on the sign, and span 0.39 eV, or 10% of r²SCAN+rVV10's value. RPBE, without dispersion, has the same sign as r²SCAN+rVV10."}], "states": {"about": "All of these are r²SCAN+rVV10's, unless a key names another method. An atom's number is its place in the cell, and a bonded neighbour is any atom within about 1.3 times the sum of the covalent radii, which at a saddle can be a mere contact. Energies count from the surface before the step, with any arriving gas far away. Where a molecule has no bound empty level, its LUMO is a state of its box. A d band's centre is taken from 10 eV below the Fermi level to 5 eV above. The dipole is the whole cell's, and is positive where its positive end is on top.", "in_order": [{"state": "the surface before the step", "is": "a minimum", "bonded_neighbours_Å": {"Mo49": "10 Mo at 2.65 to 3.15"}, "bader_charges_e": {"Mo49": -0.07}, "work_function_eV": 4.74, "d_band_centres_from_the_fermi_level_eV": {"Mo49": -0.34}, "dipole_e_Å": 0.08}, {"state": "the arriving gas", "is": "a molecule of XeF₂", "lengths_Å": {"F66–Xe65": 1.99}, "bonded_neighbours_Å": {"Xe65": "F66 1.99, F67 1.99", "F66": "Xe65 1.99"}, "bader_charges_e": {"Xe65": 1.21, "F66": -0.6}, "homo_lumo_gap_eV": {"r²SCAN+rVV10": 4.71}}, {"state": "the path's start", "is": "no minimum, but the point from which DFT's free relaxation began, as the potential's search placed it", "energy_eV": -0.26, "lengths_Å": {"F66–Xe65": 2.03, "Mo49–F66": 3.43}}, {"state": "the path's end", "is": "a minimum", "energy_eV": -3.83, "lengths_Å": {"F66–Xe65": 3.44, "Mo49–F66": 2.11}, "bonded_neighbours_Å": {"Mo49": "F66 2.11, 10 Mo at 2.65 to 3.19", "Xe65": "F67 2.23, Mo64 2.98, Mo52 3.01", "F66": "Mo49 2.11, Mo61 2.14"}, "bader_charges_e": {"Mo49": 0.25, "Xe65": 0.26, "F66": -0.73, "sum over the atoms from the gas": -1.15}, "work_function_eV": 6.26, "dipole_e_Å": -0.87, "other_bonds_since_the_reactants": "Mo52–Xe65, Mo61–F66 and Mo64–Xe65 formed"}]}, "structures": {"about": "Positions in Å of the reacting groups and the atoms that hold them, with the vacuum along +z. The minima and saddles are r²SCAN+rVV10's. The slab is periodic in its plane, so two bonded atoms may be printed a cell apart.", "the path's start": "Mo49 3.63 5.13 12.61; Mo52 4.54 2.56 12.59; Mo61 0.91 5.13 12.59; Mo64 1.81 2.56 12.59; Xe65 3.62 3.93 17.81; F66 3.08 4.48 15.93; F67 4.15 3.39 19.67", "the path's end": "Mo49 3.67 5.10 12.61; Mo52 4.53 2.55 12.61; Mo61 0.89 5.18 12.65; Mo64 1.78 2.54 12.57; Xe65 3.09 2.18 15.23; F66 2.34 5.38 14.22; F67 3.38 2.12 17.44"}, "run_times": ["search for the step's paths with the learned potential PET-MAD and D3(BJ) (67 atoms): 655 s on 16 vCPUs (AMD EPYC).", "starts for a second search with the learned potential PET-MAD and D3(BJ) (67 atoms): 211 s on 8 vCPUs (AMD EPYC).", "searches for saddles and their ends with a learned potential, and not DFT (67 atoms): 20 s on one shared H100.", "r²SCAN+rVV10 relaxation, with the learned potential PET-MAD choosing the steps, 5 runs (64 to 67 atoms): 262 to 1,901 s each on 16 vCPUs (AMD EPYC 9755, Intel Xeon, Intel Xeon 6975P-C).", "r²SCAN+rVV10 single point, with a search for lower electronic states, 7 runs (64 to 67 atoms): 730 to 1,479 s each on 16 vCPUs (AMD EPYC, AMD EPYC 9755, Intel Xeon 6975P-C).", "r²SCAN+rVV10 relaxation of a molecule in the DFT code, with the learned potential PET-MAD choosing the steps (3 atoms): 23 s on 8 vCPUs (AMD EPYC).", "r²SCAN+rVV10 single point of a molecule in the DFT code, with a search for lower electronic states (3 atoms): 21 s on 8 vCPUs (AMD EPYC).", "r²SCAN+rVV10 search for saddles and their ends in the DFT code, with the learned potential PET-MAD choosing the steps (67 atoms): 900 s on 16 vCPUs (AMD EPYC).", "rev-vdW-DF2 single point, with a search for lower electronic states, 3 runs (64 to 67 atoms): 345 to 583 s each on 16 vCPUs (AMD EPYC, Intel Xeon 6975P-C).", "RPBE single point, with a search for lower electronic states, 3 runs (64 to 67 atoms): 562 to 696 s each on 16 vCPUs (AMD EPYC, Intel Xeon, Intel Xeon 6975P-C).", "rev-vdW-DF2 single point of a molecule in the DFT code, with a search for lower electronic states (3 atoms): 26 s on 8 vCPUs (Intel Xeon).", "RPBE single point of a molecule in the DFT code, with a search for lower electronic states (3 atoms): 15 s on 8 vCPUs (Intel Xeon).", "r²SCAN+rVV10 force constants by finite differences in the DFT code, 2 runs (64 to 67 atoms): 248 to 958 s each on 16 vCPUs (AMD EPYC).", "r²SCAN+rVV10 force constants by finite differences in the DFT code (3 atoms): 111 s on 8 vCPUs (Intel Xeon)."]}